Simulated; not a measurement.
{"formula": "Li2SnF6", "space_group": "P4_2/mnm", "property": "large polarons", "method": {"name": "r²SCAN, by Fröhlich's model and Feynman's solution of it, from the band masses, the Born charges and the vibrations at Γ", "program": "dft", "known_error": "In our tests on six simple semiconductors and halides, the electrons' coupling lay within 20% of the value that follows from measurements in five (listed by Devreese, arXiv:cond-mat/0004497) and was half of it in CuCl (whose measured phonon we took from memory), and holes, edges of d or f bands and compounds of Pb, Bi or Po weren't tested."}, "notes": ["Spin–orbit coupling is left out. Where an edge is made of the levels of Sn, other than s levels, it can change that carrier's mass severalfold, and the other values change with the mass.", "Masses are in electron masses, at the polar phonons' energy from each band edge, and α is the Fröhlich coupling. The model leaves out short-range forces, which can trap a carrier whatever its α.", "The remaining notes are on the crystal's structure and ground state.", "The gap of a halide in r²SCAN is typically 25 to 35% too narrow, by our tests."], "caution": "Some of these results are doubtful; see the notes after them.", "values": {"electron_frohlich_coupling": 4.25, "electron_polaron_binding_meV": 276, "electron_polaron_mass_m_e": 2.2, "hole_frohlich_coupling": 8.74, "hole_polaron_binding_meV": null, "hole_polaron_mass_m_e": null, "mean_longitudinal_polar_phonon_meV": 61}, "structure": {"cell": {"a": 4.695, "c": 9.132}, "sites": [["Li", "4e", 0, 0, 0.3387], ["Sn", "2a", 0, 0, 0], ["F", "4f", 0.2982, 0.2982, 0], ["F", "8j", 0.3021, 0.3021, 0.3387]], "relaxed_in": "r²SCAN", "starting_structure": "a calculated one from the Materials Cloud three-dimensional crystals database, as copied in the data set Massive Atomic Diversity"}, "ground_state": {"method": "r²SCAN", "program": "dft", "energy_above_hull_meV_per_atom": 10, "magnetic_order": "none"}, "notes_on_the_results": {"notes": ["ε∞ is 2.11 and ε₀ is 6.34, and 1/ε∞ − 1/ε₀, as a mean over directions, is 0.315. The longitudinal polar modes that screen most lie between 42 and 78 meV.", "Electrons, at Γ: the conductivity mass is 0.79, and α uses ⟨√m⟩² = 0.79. Summed over the polar modes, α is 4.25, and with a mean phonon of 61 meV the length √(ħ/2mω) is 8.9 Å. The polaron is bound by 276 meV, and its mass is 2.2.", "Holes, at Γ: the conductivity mass is 3.3, and α uses ⟨√m⟩² = 3.4. Summed over the polar modes, α is 8.74, and with a mean phonon of 61 meV the length √(ħ/2mω) is 4.3 Å. The polaron is bound by 672 meV, and its mass is 190. The polaron's binding and mass count as no value, since so strongly coupled a carrier may well trap itself and hop, which a large polaron's model doesn't describe.", "The remaining notes are on the crystal's structure and ground state.", "The crystal lies 10 meV per atom above another structure of this formula, one from the Materials Project in space group P-31m."]}, "run_times": {"this_property": ["r²SCAN DFPT Γ-point phonons, permittivity and Born charges with their ground state (18 atoms, 75 k-points, further k-points of its own for the field's response): 28 s on 16 vCPUs (AMD EPYC).", "r²SCAN single point with band energies (18 atoms, 75 k-points, bands at 49 k-points): 12 s on 4 vCPUs (AMD EPYC).", "Together these used 8.3 vCPU-minutes."]}}